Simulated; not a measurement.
{"series": "on β-Si₃N₄(0001) with 6.0 NH₂ and 6.0 NH per nm²: VL₄ binds at N–H and loses L as HL", "what_changes": "the ligand L", "about": "These values are gathered from the members' own records, and the series may have further members that aren't given here. A pair of members is compared in the methods that have both. The methods disagree on it if two put it in opposite orders, each by more than any stated margin, and it's otherwise too close to tell if one is within that margin. Signs are counted likewise. A percentage is null where the mean size is within the margin. Agreement between methods doesn't show that they're right.", "quantities": [{"quantity": "the barrier from the lowest earlier minimum on the surface to the saddle, in eV", "methods_and_checks": [{"for": ["Cl"], "about": "Plane-wave PAW DFT on slabs in the DFT code, with no zero-point terms. A learned potential proposed the structures, r²SCAN+rVV10 converged them, and any other method is a single point on those. This sort of step missed our check against measurements. Against 4 measured apparent activation energies, of silanes with silica's OH and of water with Al–CH₃, with zero-point terms added, r²SCAN+rVV10 was off by 0.27 eV on average (31% of their mean size), and too low in 2. On the same structures the error was 0.26 eV (30%) in HSE06-D3(BJ), 0.28 eV (33%) in rev-vdW-DF2, 0.48 eV (56%) in RPBE. Of 5 differences over 0.3 eV between those cases, r²SCAN+rVV10 had the right sign in 3, and was off by 0.45 eV (55%) on average. One reference was measured in supercritical CO₂, and one is our slope through two measured rates. No barrier of a metal precursor, or on a nitride, was checked. As a rough test of energies, one molecule's ligand exchanges in r²SCAN+rVV10 released this share of a whole cycle's measured heat, which includes the film's condensation: 72% for Al₂O₃. RPBE has no dispersion term, so can put a state that dispersion binds, as it does a large adsorbed molecule, far too high. The methods' agreement is therefore also counted without it. A value “on a cluster” is a hybrid's on the slab, corrected to the named method on a cluster that is cut from it, and so isn't independent of that hybrid's."}, {"for": ["NMe₂"], "about": "Plane-wave PAW DFT on slabs in the DFT code, with no zero-point terms. A learned potential proposed the structures, r²SCAN+rVV10 converged them, and any other method is a single point on those. This sort of step missed our check against measurements. Against 4 measured apparent activation energies, of silanes with silica's OH and of water with Al–CH₃, with zero-point terms added, r²SCAN+rVV10 was off by 0.27 eV on average (31% of their mean size), and too low in 2. On the same structures the error was 0.26 eV (30%) in HSE06-D3(BJ), 0.28 eV (33%) in rev-vdW-DF2, 0.48 eV (56%) in RPBE. Of 5 differences over 0.3 eV between those cases, r²SCAN+rVV10 had the right sign in 3, and was off by 0.45 eV (55%) on average. One reference was measured in supercritical CO₂, and one is our slope through two measured rates. No barrier of a metal precursor, or on a nitride, was checked. As a rough test of energies, one molecule's ligand exchanges in r²SCAN+rVV10 released this share of a whole cycle's measured heat, which includes the film's condensation: 72% for Al₂O₃. RPBE has no dispersion term, so can put a state that dispersion binds, as it does a large adsorbed molecule, far too high. The methods' agreement is therefore also counted without it."}], "members": [{"member": "Cl", "note": "Its own record lists a doubt. A deeper minimum, in which a bond had already parted, isn't counted.", "r²SCAN+rVV10": 1.02, "CCSD(T) on a cluster": 1.1, "HSE06-D3(BJ)": 1.03, "rev-vdW-DF2": 0.95, "RPBE": 1.06, "ωB97M-V on a cluster": 1.11}, {"member": "NMe₂", "note": "Its own record lists a doubt.", "r²SCAN+rVV10": 1.41, "HSE06-D3(BJ)": 1.45, "rev-vdW-DF2": 1.42, "RPBE": 2.24, "ωB97M-V": 1.53}], "agreement": {"margin": 0.03, "all methods but CCSD(T) on a cluster and RPBE and ωB97M-V on a cluster": {"on_each_member's_sign": {"agree": 2, "disagree": 0}, "on_each_pair's_order": {"agree": 1, "disagree": 0}}, "all methods": {"on_each_member's_sign": {"agree": 2, "disagree": 0}, "on_each_pair's_order": {"agree": 1, "disagree": 0}}, "HSE06-D3(BJ) against r²SCAN+rVV10": {"on_each_member's_sign": {"agree": 2, "disagree": 0}, "on_each_pair's_order": {"agree": 1, "disagree": 0}, "mean_difference": 0.025, "mean_absolute_difference_as_percent_of_the_mean_size": 2.1, "mean_absolute_difference_in_changes_between_members_as_percent_of_their_mean_size": 7.7}, "rev-vdW-DF2 against r²SCAN+rVV10": {"on_each_member's_sign": {"agree": 2, "disagree": 0}, "on_each_pair's_order": {"agree": 1, "disagree": 0}, "mean_difference": -0.03, "mean_absolute_difference_as_percent_of_the_mean_size": 3.3, "mean_absolute_difference_in_changes_between_members_as_percent_of_their_mean_size": 20.5}, "RPBE against r²SCAN+rVV10": {"on_each_member's_sign": {"agree": 2, "disagree": 0}, "on_each_pair's_order": {"agree": 1, "disagree": 0}, "mean_difference": 0.435, "mean_absolute_difference_as_percent_of_the_mean_size": 35.8, "mean_absolute_difference_in_changes_between_members_as_percent_of_their_mean_size": 202.6}}}, {"quantity": "the largest rise on the whole way from the reactants to the products, any desorption included, in eV", "methods_and_checks": [{"for": ["Cl"], "about": "Plane-wave PAW DFT on slabs in the DFT code, with no zero-point terms. A learned potential proposed the structures, r²SCAN+rVV10 converged them, and any other method is a single point on those. This sort of step missed our check against measurements. Against 4 measured apparent activation energies, of silanes with silica's OH and of water with Al–CH₃, with zero-point terms added, r²SCAN+rVV10 was off by 0.27 eV on average (31% of their mean size), and too low in 2. On the same structures the error was 0.26 eV (30%) in HSE06-D3(BJ), 0.28 eV (33%) in rev-vdW-DF2, 0.48 eV (56%) in RPBE. Of 5 differences over 0.3 eV between those cases, r²SCAN+rVV10 had the right sign in 3, and was off by 0.45 eV (55%) on average. One reference was measured in supercritical CO₂, and one is our slope through two measured rates. No barrier of a metal precursor, or on a nitride, was checked. As a rough test of energies, one molecule's ligand exchanges in r²SCAN+rVV10 released this share of a whole cycle's measured heat, which includes the film's condensation: 72% for Al₂O₃. RPBE has no dispersion term, so can put a state that dispersion binds, as it does a large adsorbed molecule, far too high. The methods' agreement is therefore also counted without it. A value “on a cluster” is a hybrid's on the slab, corrected to the named method on a cluster that is cut from it, and so isn't independent of that hybrid's."}, {"for": ["NMe₂"], "about": "Plane-wave PAW DFT on slabs in the DFT code, with no zero-point terms. A learned potential proposed the structures, r²SCAN+rVV10 converged them, and any other method is a single point on those. This sort of step missed our check against measurements. Against 4 measured apparent activation energies, of silanes with silica's OH and of water with Al–CH₃, with zero-point terms added, r²SCAN+rVV10 was off by 0.27 eV on average (31% of their mean size), and too low in 2. On the same structures the error was 0.26 eV (30%) in HSE06-D3(BJ), 0.28 eV (33%) in rev-vdW-DF2, 0.48 eV (56%) in RPBE. Of 5 differences over 0.3 eV between those cases, r²SCAN+rVV10 had the right sign in 3, and was off by 0.45 eV (55%) on average. One reference was measured in supercritical CO₂, and one is our slope through two measured rates. No barrier of a metal precursor, or on a nitride, was checked. As a rough test of energies, one molecule's ligand exchanges in r²SCAN+rVV10 released this share of a whole cycle's measured heat, which includes the film's condensation: 72% for Al₂O₃. RPBE has no dispersion term, so can put a state that dispersion binds, as it does a large adsorbed molecule, far too high. The methods' agreement is therefore also counted without it."}], "members": [{"member": "Cl", "note": "Its own record lists a doubt. A deeper minimum, in which a bond had already parted, isn't counted.", "r²SCAN+rVV10": 1.02, "CCSD(T) on a cluster": 1.1, "HSE06-D3(BJ)": 1.03, "rev-vdW-DF2": 0.95, "RPBE": 1.31, "ωB97M-V on a cluster": 1.11}, {"member": "NMe₂", "note": "Its own record lists a doubt.", "r²SCAN+rVV10": 1.41, "HSE06-D3(BJ)": 1.45, "rev-vdW-DF2": 1.42, "RPBE": 2.87, "ωB97M-V": 1.53}], "agreement": {"margin": 0.03, "all methods but CCSD(T) on a cluster and RPBE and ωB97M-V on a cluster": {"on_each_member's_sign": {"agree": 2, "disagree": 0}, "on_each_pair's_order": {"agree": 1, "disagree": 0}}, "all methods": {"on_each_member's_sign": {"agree": 2, "disagree": 0}, "on_each_pair's_order": {"agree": 1, "disagree": 0}}, "HSE06-D3(BJ) against r²SCAN+rVV10": {"on_each_member's_sign": {"agree": 2, "disagree": 0}, "on_each_pair's_order": {"agree": 1, "disagree": 0}, "mean_difference": 0.025, "mean_absolute_difference_as_percent_of_the_mean_size": 2.1, "mean_absolute_difference_in_changes_between_members_as_percent_of_their_mean_size": 7.7}, "rev-vdW-DF2 against r²SCAN+rVV10": {"on_each_member's_sign": {"agree": 2, "disagree": 0}, "on_each_pair's_order": {"agree": 1, "disagree": 0}, "mean_difference": -0.03, "mean_absolute_difference_as_percent_of_the_mean_size": 3.3, "mean_absolute_difference_in_changes_between_members_as_percent_of_their_mean_size": 20.5}, "RPBE against r²SCAN+rVV10": {"on_each_member's_sign": {"agree": 2, "disagree": 0}, "on_each_pair's_order": {"agree": 1, "disagree": 0}, "mean_difference": 0.875, "mean_absolute_difference_as_percent_of_the_mean_size": 72.0, "mean_absolute_difference_in_changes_between_members_as_percent_of_their_mean_size": 300.0}}}, {"quantity": "the saddle's energy from the gas, in eV", "methods_and_checks": [{"for": ["Cl"], "about": "Plane-wave PAW DFT on slabs in the DFT code, with no zero-point terms. A learned potential proposed the structures, r²SCAN+rVV10 converged them, and any other method is a single point on those. This sort of step missed our check against measurements. Against 4 measured apparent activation energies, of silanes with silica's OH and of water with Al–CH₃, with zero-point terms added, r²SCAN+rVV10 was off by 0.27 eV on average (31% of their mean size), and too low in 2. On the same structures the error was 0.26 eV (30%) in HSE06-D3(BJ), 0.28 eV (33%) in rev-vdW-DF2, 0.48 eV (56%) in RPBE. Of 5 differences over 0.3 eV between those cases, r²SCAN+rVV10 had the right sign in 3, and was off by 0.45 eV (55%) on average. One reference was measured in supercritical CO₂, and one is our slope through two measured rates. No barrier of a metal precursor, or on a nitride, was checked. As a rough test of energies, one molecule's ligand exchanges in r²SCAN+rVV10 released this share of a whole cycle's measured heat, which includes the film's condensation: 72% for Al₂O₃. RPBE has no dispersion term, so can put a state that dispersion binds, as it does a large adsorbed molecule, far too high. The methods' agreement is therefore also counted without it. A value “on a cluster” is a hybrid's on the slab, corrected to the named method on a cluster that is cut from it, and so isn't independent of that hybrid's."}, {"for": ["NMe₂"], "about": "Plane-wave PAW DFT on slabs in the DFT code, with no zero-point terms. A learned potential proposed the structures, r²SCAN+rVV10 converged them, and any other method is a single point on those. This sort of step missed our check against measurements. Against 4 measured apparent activation energies, of silanes with silica's OH and of water with Al–CH₃, with zero-point terms added, r²SCAN+rVV10 was off by 0.27 eV on average (31% of their mean size), and too low in 2. On the same structures the error was 0.26 eV (30%) in HSE06-D3(BJ), 0.28 eV (33%) in rev-vdW-DF2, 0.48 eV (56%) in RPBE. Of 5 differences over 0.3 eV between those cases, r²SCAN+rVV10 had the right sign in 3, and was off by 0.45 eV (55%) on average. One reference was measured in supercritical CO₂, and one is our slope through two measured rates. No barrier of a metal precursor, or on a nitride, was checked. As a rough test of energies, one molecule's ligand exchanges in r²SCAN+rVV10 released this share of a whole cycle's measured heat, which includes the film's condensation: 72% for Al₂O₃. RPBE has no dispersion term, so can put a state that dispersion binds, as it does a large adsorbed molecule, far too high. The methods' agreement is therefore also counted without it."}], "members": [{"member": "Cl", "note": "Its own record lists a doubt. A deeper minimum, in which a bond had already parted, isn't counted.", "r²SCAN+rVV10": 0.01, "HSE06-D3(BJ)": -0.13, "rev-vdW-DF2": 0.14, "RPBE": 1.31, "ωB97M-V on a cluster": -0.02}, {"member": "NMe₂", "note": "Its own record lists a doubt.", "r²SCAN+rVV10": 0.76, "HSE06-D3(BJ)": 0.76, "rev-vdW-DF2": 0.91, "RPBE": 2.73, "ωB97M-V": 0.83}], "agreement": {"margin": 0.03, "all methods but RPBE and ωB97M-V on a cluster": {"on_each_member's_sign": {"agree": 1, "disagree": 1}, "on_each_pair's_order": {"agree": 1, "disagree": 0}}, "all methods": {"on_each_member's_sign": {"agree": 1, "disagree": 1}, "on_each_pair's_order": {"agree": 1, "disagree": 0}}, "HSE06-D3(BJ) against r²SCAN+rVV10": {"on_each_member's_sign": {"agree": 1, "disagree": 0, "too_close_to_tell": 1}, "on_each_pair's_order": {"agree": 1, "disagree": 0}, "mean_difference": -0.07, "mean_absolute_difference_as_percent_of_the_mean_size": 18.2, "mean_absolute_difference_in_changes_between_members_as_percent_of_their_mean_size": 18.7}, "rev-vdW-DF2 against r²SCAN+rVV10": {"on_each_member's_sign": {"agree": 1, "disagree": 0, "too_close_to_tell": 1}, "on_each_pair's_order": {"agree": 1, "disagree": 0}, "mean_difference": 0.14, "mean_absolute_difference_as_percent_of_the_mean_size": 36.4, "mean_absolute_difference_in_changes_between_members_as_percent_of_their_mean_size": 2.7}, "RPBE against r²SCAN+rVV10": {"on_each_member's_sign": {"agree": 1, "disagree": 0, "too_close_to_tell": 1}, "on_each_pair's_order": {"agree": 1, "disagree": 0}, "mean_difference": 1.64, "mean_absolute_difference_as_percent_of_the_mean_size": 424.7, "mean_absolute_difference_in_changes_between_members_as_percent_of_their_mean_size": 89.3}}}, {"quantity": "the adsorption energy, in eV", "methods_and_checks": [{"for": ["Cl"], "about": "Plane-wave PAW DFT on slabs in the DFT code, with no zero-point terms. A learned potential proposed the structures, r²SCAN+rVV10 converged them, and any other method is a single point on those. This sort of step missed our check against measurements. Against 4 measured apparent activation energies, of silanes with silica's OH and of water with Al–CH₃, with zero-point terms added, r²SCAN+rVV10 was off by 0.27 eV on average (31% of their mean size), and too low in 2. On the same structures the error was 0.26 eV (30%) in HSE06-D3(BJ), 0.28 eV (33%) in rev-vdW-DF2, 0.48 eV (56%) in RPBE. Of 5 differences over 0.3 eV between those cases, r²SCAN+rVV10 had the right sign in 3, and was off by 0.45 eV (55%) on average. One reference was measured in supercritical CO₂, and one is our slope through two measured rates. No barrier of a metal precursor, or on a nitride, was checked. As a rough test of energies, one molecule's ligand exchanges in r²SCAN+rVV10 released this share of a whole cycle's measured heat, which includes the film's condensation: 72% for Al₂O₃. RPBE has no dispersion term, so can put a state that dispersion binds, as it does a large adsorbed molecule, far too high. The methods' agreement is therefore also counted without it. A value “on a cluster” is a hybrid's on the slab, corrected to the named method on a cluster that is cut from it, and so isn't independent of that hybrid's."}, {"for": ["NMe₂"], "about": "Plane-wave PAW DFT on slabs in the DFT code, with no zero-point terms. A learned potential proposed the structures, r²SCAN+rVV10 converged them, and any other method is a single point on those. This sort of step missed our check against measurements. Against 4 measured apparent activation energies, of silanes with silica's OH and of water with Al–CH₃, with zero-point terms added, r²SCAN+rVV10 was off by 0.27 eV on average (31% of their mean size), and too low in 2. On the same structures the error was 0.26 eV (30%) in HSE06-D3(BJ), 0.28 eV (33%) in rev-vdW-DF2, 0.48 eV (56%) in RPBE. Of 5 differences over 0.3 eV between those cases, r²SCAN+rVV10 had the right sign in 3, and was off by 0.45 eV (55%) on average. One reference was measured in supercritical CO₂, and one is our slope through two measured rates. No barrier of a metal precursor, or on a nitride, was checked. As a rough test of energies, one molecule's ligand exchanges in r²SCAN+rVV10 released this share of a whole cycle's measured heat, which includes the film's condensation: 72% for Al₂O₃. RPBE has no dispersion term, so can put a state that dispersion binds, as it does a large adsorbed molecule, far too high. The methods' agreement is therefore also counted without it."}], "members": [{"member": "Cl", "note": "Its own record lists a doubt. A deeper minimum, in which a bond had already parted, isn't counted.", "r²SCAN+rVV10": -1.01, "HSE06-D3(BJ)": -1.16, "rev-vdW-DF2": -0.81, "RPBE": 0.25, "ωB97M-V on a cluster": -1.13}, {"member": "NMe₂", "note": "Its own record lists a doubt.", "r²SCAN+rVV10": -0.65, "HSE06-D3(BJ)": -0.69, "rev-vdW-DF2": -0.52, "RPBE": 0.49, "ωB97M-V": -0.7}], "agreement": {"margin": 0.03, "all methods but RPBE and ωB97M-V on a cluster": {"on_each_member's_sign": {"agree": 2, "disagree": 0}, "on_each_pair's_order": {"agree": 1, "disagree": 0}}, "all methods": {"on_each_member's_sign": {"agree": 0, "disagree": 2}, "on_each_pair's_order": {"agree": 1, "disagree": 0}}, "HSE06-D3(BJ) against r²SCAN+rVV10": {"on_each_member's_sign": {"agree": 2, "disagree": 0}, "on_each_pair's_order": {"agree": 1, "disagree": 0}, "mean_difference": -0.095, "mean_absolute_difference_as_percent_of_the_mean_size": 11.4, "mean_absolute_difference_in_changes_between_members_as_percent_of_their_mean_size": 30.6}, "rev-vdW-DF2 against r²SCAN+rVV10": {"on_each_member's_sign": {"agree": 2, "disagree": 0}, "on_each_pair's_order": {"agree": 1, "disagree": 0}, "mean_difference": 0.165, "mean_absolute_difference_as_percent_of_the_mean_size": 19.9, "mean_absolute_difference_in_changes_between_members_as_percent_of_their_mean_size": 19.4}, "RPBE against r²SCAN+rVV10": {"on_each_member's_sign": {"agree": 0, "disagree": 2}, "on_each_pair's_order": {"agree": 1, "disagree": 0}, "mean_difference": 1.2, "mean_absolute_difference_as_percent_of_the_mean_size": 144.6, "mean_absolute_difference_in_changes_between_members_as_percent_of_their_mean_size": 33.3}}}, {"quantity": "the reaction energy, in eV", "methods_and_checks": [{"for": ["Cl"], "about": "Plane-wave PAW DFT on slabs in the DFT code, with no zero-point terms. A learned potential proposed the structures, r²SCAN+rVV10 converged them, and any other method is a single point on those. This sort of step missed our check against measurements. Against 4 measured apparent activation energies, of silanes with silica's OH and of water with Al–CH₃, with zero-point terms added, r²SCAN+rVV10 was off by 0.27 eV on average (31% of their mean size), and too low in 2. On the same structures the error was 0.26 eV (30%) in HSE06-D3(BJ), 0.28 eV (33%) in rev-vdW-DF2, 0.48 eV (56%) in RPBE. Of 5 differences over 0.3 eV between those cases, r²SCAN+rVV10 had the right sign in 3, and was off by 0.45 eV (55%) on average. One reference was measured in supercritical CO₂, and one is our slope through two measured rates. No barrier of a metal precursor, or on a nitride, was checked. As a rough test of energies, one molecule's ligand exchanges in r²SCAN+rVV10 released this share of a whole cycle's measured heat, which includes the film's condensation: 72% for Al₂O₃. RPBE has no dispersion term, so can put a state that dispersion binds, as it does a large adsorbed molecule, far too high. The methods' agreement is therefore also counted without it. A value “on a cluster” is a hybrid's on the slab, corrected to the named method on a cluster that is cut from it, and so isn't independent of that hybrid's."}, {"for": ["NMe₂"], "about": "Plane-wave PAW DFT on slabs in the DFT code, with no zero-point terms. A learned potential proposed the structures, r²SCAN+rVV10 converged them, and any other method is a single point on those. This sort of step missed our check against measurements. Against 4 measured apparent activation energies, of silanes with silica's OH and of water with Al–CH₃, with zero-point terms added, r²SCAN+rVV10 was off by 0.27 eV on average (31% of their mean size), and too low in 2. On the same structures the error was 0.26 eV (30%) in HSE06-D3(BJ), 0.28 eV (33%) in rev-vdW-DF2, 0.48 eV (56%) in RPBE. Of 5 differences over 0.3 eV between those cases, r²SCAN+rVV10 had the right sign in 3, and was off by 0.45 eV (55%) on average. One reference was measured in supercritical CO₂, and one is our slope through two measured rates. No barrier of a metal precursor, or on a nitride, was checked. As a rough test of energies, one molecule's ligand exchanges in r²SCAN+rVV10 released this share of a whole cycle's measured heat, which includes the film's condensation: 72% for Al₂O₃. RPBE has no dispersion term, so can put a state that dispersion binds, as it does a large adsorbed molecule, far too high. The methods' agreement is therefore also counted without it."}], "members": [{"member": "Cl", "note": "Its own record lists a doubt. A deeper minimum, in which a bond had already parted, isn't counted.", "r²SCAN+rVV10": -0.27, "HSE06-D3(BJ)": -0.52, "rev-vdW-DF2": -0.22, "RPBE": 0.36, "ωB97M-V on a cluster": -0.53}, {"member": "NMe₂", "note": "Its own record lists a doubt.", "r²SCAN+rVV10": -0.22, "HSE06-D3(BJ)": -0.39, "rev-vdW-DF2": -0.12, "RPBE": 0.72, "ωB97M-V": -0.33}], "agreement": {"margin": 0.03, "all methods but RPBE and ωB97M-V on a cluster": {"on_each_member's_sign": {"agree": 2, "disagree": 0}, "on_each_pair's_order": {"agree": 1, "disagree": 0}}, "all methods": {"on_each_member's_sign": {"agree": 0, "disagree": 2}, "on_each_pair's_order": {"agree": 1, "disagree": 0}}, "HSE06-D3(BJ) against r²SCAN+rVV10": {"on_each_member's_sign": {"agree": 2, "disagree": 0}, "on_each_pair's_order": {"agree": 1, "disagree": 0}, "mean_difference": -0.21, "mean_absolute_difference_as_percent_of_the_mean_size": 85.7, "mean_absolute_difference_in_changes_between_members_as_percent_of_their_mean_size": 160.0}, "rev-vdW-DF2 against r²SCAN+rVV10": {"on_each_member's_sign": {"agree": 2, "disagree": 0}, "on_each_pair's_order": {"agree": 1, "disagree": 0}, "mean_difference": 0.075, "mean_absolute_difference_as_percent_of_the_mean_size": 30.6, "mean_absolute_difference_in_changes_between_members_as_percent_of_their_mean_size": 100.0}, "RPBE against r²SCAN+rVV10": {"on_each_member's_sign": {"agree": 0, "disagree": 2}, "on_each_pair's_order": {"agree": 1, "disagree": 0}, "mean_difference": 0.785, "mean_absolute_difference_as_percent_of_the_mean_size": 320.4, "mean_absolute_difference_in_changes_between_members_as_percent_of_their_mean_size": 620.0}}}]}